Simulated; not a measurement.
{"formula": "MoMnSi", "space_group": "P-62m", "property": "magnetic ground state among collinear orders", "method": {"name": "r²SCAN", "program": "dft", "known_error": "On metals of V to Ni other than oxides and halides in our tests, it told rightly whether a magnet has a net moment or is an antiferromagnet in 82 of 96, made strong magnets' net moments 14% too large on average, and gave moments to 13 of 22 that have no magnetic order. Its competing phases and elements may have used any of our builds. Put on one zero, their energies agreed within 0.13 meV per atom in nine of ten, but about one magnetic run in fifty ended in another state."}, "notes": ["The moments are spins alone, and a site's is that within a sphere whose radius is about 0.4 of its atom's shortest bond.", "A label such as Si1 counts that element's sites, in the structure's order.", "The polarisation is averaged over about 0.1 eV.", "Moments that are too large can reverse the polarisation's sign, as they do in iron.", "In our tests r²SCAN made most magnetic metals' net moments too large, a few by over half. A weak moment can be several times too large, and even a large one may not be real.", "r²SCAN's large moments on Mn made several metals' volumes over 5% too large in our tests."], "caution": "Some of these results are doubtful; see the notes after them.", "values": {"magnetic_order": "ferrimagnetic", "kind_of_order_is_decided_in_this_method": true, "net_moment_μB_per_formula_unit": 0.97, "magnetisation_T": 0.28, "site_moments_μB": {"Mo": [0.11, -0.02], "Mn": [2.88, -3.02], "Si1": -0.04}, "spin_polarisation_at_fermi_level_percent": 26, "list_of_orders": [{"order": "the ground state's order (spins opposed in 2/3 of the Mn–Mn pairs at 2.73 Å, none at 3.52 Å and 2/3 at 4.24 Å)", "energy_meV_per_magnetic_atom": -150}, {"order": "spins opposed in none of the Mn–Mn pairs at 2.73 Å, none at 3.52 Å and 2/3 at 4.24 Å", "energy_meV_per_magnetic_atom": -139}, {"order": "spins opposed in none of the Mn–Mn pairs at 2.73 Å, all at 3.52 Å and none at 4.24 Å", "energy_meV_per_magnetic_atom": -103}, {"order": "spins opposed in 2/3 of the Mn–Mn pairs at 2.73 Å, none at 3.52 Å and 1/3 at 4.24 Å", "energy_meV_per_magnetic_atom": -85}, {"order": "parallel spins", "energy_meV_per_magnetic_atom": 0}]}, "structure": {"cell": {"a": 6.405, "c": 3.423}, "sites": [["Mo", "3f", 0.4083, 0, 0], ["Mn", "3g", 0.7475, 0, 0.5], ["Si", "1a", 0, 0, 0], ["Si", "2d", "1/3", "2/3", 0.5]], "relaxed_in": "r²SCAN", "starting_structure": "a calculated one from the Alexandria database"}, "ground_state": {"method": "r²SCAN", "program": "dft", "energy_above_hull_meV_per_atom": 0}, "notes_on_the_results": {"notes": ["By their coarse meshes of k-points, the list's energies can be several meV off.", "Spins are opposed in 2/3 of the Mn–Mn pairs at 2.80 Å and in none at 3.42 Å.", "This is the lowest state found from nine collinear starts. The list's distances and energies, per Mn, are from rougher runs with fewer k-points, on the structure relaxed from parallel spins. With the two compared states relaxed and with the full k-points, this state lies 188 meV per Mn below parallel spins. The list leaves out further states, from −83 up.", "By our own fit to the orders' energies, the couplings compete. So a non-collinear order, which this search leaves out, is likely to be lower.", "In its magnetic order, a distortion strains the crystal by up to 0.3% and shifts atoms by up to 0.02 Å, which is averaged out in the structure that is given."]}}